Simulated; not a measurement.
{"reaction": "CF2Cl2 → CF2Cl + Cl", "what": "Loss of Cl from dichlorodifluoromethane as a radical, in the gas", "about": "Each species is calculated as one uncharged molecule in vacuum, in its lowest form found, whatever its form in a real solid, liquid or vapour. Molecules are chosen to fill series, and some have never been made.", "series": ["Loss of Cl from MF2Cl2 as a radical, in the gas", "Loss of Cl from CClₙF₄₋ₙ as a radical, in the gas"], "method": {"program": "The DFT code, in Gaussian basis sets, with all electrons and scalar relativity (X2C).", "structures": "Shapes, conformers and spins were searched with the learned potential OrbMol-v2. The lowest few of each spin were then relaxed in PBE0-D3(BJ), which also gave the harmonic vibrations. That used x2c-TZVPPall on C and H, and the energies' basis on other atoms.", "energies": "Single points on those structures, each with a search for lower electronic states, in x2c-TZVPPall (quadruple zeta from K on) with added diffuse functions, and with no counterpoise correction. Open shells are unrestricted, and so is a singlet where that lowers it. Each species has the spin that is lowest in ωB97M-V, which is the main method. ωB97M(2) is a double hybrid.", "CCSD(T)": "On restricted Hartree–Fock orbitals, in x2c-TZVPPall, plus MP2's change on going to x2c-QZVPPall with added diffuse functions. Hf to Hg instead have cc-pwCVTZ-PP and cc-pwCVQZ-PP, with core potentials. The valence is correlated, with any shells just under it, and the rest is frozen. It isn't extrapolated to a complete basis.", "thermal_terms": "An ideal gas at 1 bar, of rigid rotors with PBE0-D3(BJ)'s unscaled harmonic vibrations. The entropy of modes under about 100 cm⁻¹ is damped by Grimme's formula. Only one conformer counts, so entropies and free energies of floppy molecules are rough. All the methods share these terms, and the spin–orbit shift.", "charges_and_bond_orders": "Intrinsic charges and spin populations come from the DFT code's own form of intrinsic atomic orbitals, and bond orders are Wiberg–Mayer indices in similar orbitals.", "spin_orbit_coupling": "Only degenerate radicals' first-order lowering is counted, from their PBE0 orbitals, or for a free atom from the DFT code's built-in PBE atom."}, "check_against_measurements": "On 36 measured main-group bond enthalpies (nearly all to H, halogens or alkyls, and none of them to Ga or In), ωB97M-V is off by a mean of 10 kJ/mol (3.1%), and passes the marks that were set beforehand. Its changes between like molecules are 18% off, and 40 of the 40 clear ones have the right sign. The other methods' mean errors are PBE0-D3(BJ) 4.7% on 39, r²SCAN-D4 5.4% on 39, ωB97M(2) 3.3%, CCSD(T) 3.3% on 38. Cases that the two ωB97M functionals were probably fitted to don't count for those.", "check_of_the_search": "Of 139 random reactions that were searched again, with 2.5 times the effort and other random starts, 0 of 263 species and 2 of 32 saddles came out over 4 kJ/mol lower. The largest fall in a barrier was 41 kJ/mol (13%). The reaction enthalpies moved by a mean of 0.1 kJ/mol (0.04%). That leaves out 1 whose repeat hadn't ended.", "products_less_reactants": {"enthalpy_at_298_K_kJ_per_mol": {"ωB97M-V": 343.9, "PBE0-D3(BJ)": 329.3, "r²SCAN-D4": 324.8, "ωB97M(2)": 339.8, "CCSD(T)": 333.9}, "agreement": "The 5 values agree on its sign. They span 19 kJ/mol, or 6% of ωB97M-V's.", "its_parts_kJ_per_mol": {"ωB97M-V electronic energy": 351.1, "spin–orbit shift": -3.7, "PBE0-D3(BJ) zero-point energy": -7.2, "heating to 298 K": 3.7}, "PBE0-D3(BJ)_entropy_at_298_K_J_per_mol_K": 150, "ωB97M-V_Gibbs_energy_at_1_bar_kJ_per_mol": {"298 K": 299, "500 K": 269, "700 K": 239}, "D3(BJ)_dispersion's_part_of_PBE0's_value_kJ_per_mol": 4.7}, "the_broken_bond_in_PBE0-D3(BJ)": {"ligand": "Cl", "distances_Å": {"C–Cl": 1.758}, "bond_order": 1.0, "relaxed_force_constant_N_per_m": 296, "ligand's_intrinsic_charge_e": -0.03, "ligand's_Bader_charge_e": -0.14, "electronic_energy_to_part_the_unrelaxed_fragments_kJ_per_mol": 348, "their_relaxation_afterwards_kJ_per_mol": {"the rest": -11, "the ligand": 0}}, "ceilings_on_the_rate": {"method": "A rough ceiling, as no path was searched: the equilibrium constant, times the rate at which the two products would rejoin if every collision of hard spheres 5 Å across did so, and at most kT/h. A barrier to rejoining, a change of spin or the need to line up makes the real rate lower, perhaps by powers of ten. It's the forward rate alone, in the high-pressure limit, so a small molecule at a reactor's pressure can be far slower, and a surface far faster. The rates aren't checked against measurements, and an error of 10 kJ/mol changes one 8-fold at 300 °C. The methods share their entropies, whose error can be tenfold too, and isn't in the spread.", "200 °C": {"log10_of_the_rate_per_s": {"ωB97M-V": -20.2, "PBE0-D3(BJ)": -18.6, "r²SCAN-D4": -18.1, "ωB97M(2)": -19.8, "CCSD(T)": -19.1}, "spread_across_methods_in_powers_of_ten": 2.1, "in_ωB97M-V": {"set_by": "the products' parting", "ΔH_kJ_per_mol": 344, "log10_of_the_prefactor_of_exp(−ΔH/RT)_per_s": 17.8}}, "300 °C": {"log10_of_the_rate_per_s": {"ωB97M-V": -13.6, "PBE0-D3(BJ)": -12.3, "r²SCAN-D4": -11.9, "ωB97M(2)": -13.3, "CCSD(T)": -12.7}, "spread_across_methods_in_powers_of_ten": 1.7, "in_ωB97M-V": {"set_by": "the products' parting", "ΔH_kJ_per_mol": 344, "log10_of_the_prefactor_of_exp(−ΔH/RT)_per_s": 17.7}}, "400 °C": {"log10_of_the_rate_per_s": {"ωB97M-V": -9.0, "PBE0-D3(BJ)": -7.9, "r²SCAN-D4": -7.5, "ωB97M(2)": -8.7, "CCSD(T)": -8.2}, "spread_across_methods_in_powers_of_ten": 1.5, "in_ωB97M-V": {"set_by": "the products' parting", "ΔH_kJ_per_mol": 344, "log10_of_the_prefactor_of_exp(−ΔH/RT)_per_s": 17.7}}}, "species": [{"species": "CF2Cl2", "name": "dichlorodifluoromethane", "formula": "CCl2F2", "spin": "singlet", "starts_relaxed": {"by the learned potential": 16, "by DFT, until clearly higher": 3}, "in_PBE0-D3(BJ)": {"bonds_to_the_centre": [{"ligand": "F", "count": 2, "distances_Å": {"C–F": 1.327}, "bond_order": 0.92, "relaxed_force_constant_N_per_m": 556, "ligand's_intrinsic_charge_e": -0.27}, {"ligand": "Cl", "count": 2, "distances_Å": {"C–Cl": 1.758}, "bond_order": 1.0, "relaxed_force_constant_N_per_m": 296, "ligand's_intrinsic_charge_e": -0.03}], "angles_degrees": {"Cl–C–Cl": [112], "Cl–C–F": [109], "F–C–F": [108]}, "centre's_charge_e": {"intrinsic": 0.59, "Bader": 1.56}, "dipole_moment_D": 0.43, "highest_filled_level_eV": -9.46, "orbital_gap_eV": 8.53, "zero_point_energy_kJ_per_mol": 34.7, "entropy_at_298_K_J_per_mol_K": 301, "strongest_harmonic_infrared_bands_[cm⁻¹,km/mol]": [[677, 12], [902, 389], [1119, 290], [1184, 201]], "atoms_Å": "C 0.000 0.000 0.000; F -0.665 -1.143 -0.105; F -0.874 0.993 -0.102; Cl 0.784 0.075 1.572; Cl 1.168 0.116 -1.309"}}, {"species": "CF2Cl", "name": "chlorodifluorocarbon", "formula": "CClF2", "spin": "doublet", "⟨S²⟩_in_ωB97M-V": 0.752, "starts_relaxed": {"by the learned potential": 16, "by DFT, until clearly higher": 3}, "in_PBE0-D3(BJ)": {"bonds_to_the_centre": [{"ligand": "F", "count": 2, "distances_Å": {"C–F": 1.315}, "bond_order": 1.0, "relaxed_force_constant_N_per_m": 623, "ligand's_intrinsic_charge_e": -0.25}, {"ligand": "Cl", "count": 1, "distances_Å": {"C–Cl": 1.719}, "bond_order": 1.12, "relaxed_force_constant_N_per_m": 321, "ligand's_intrinsic_charge_e": 0.01}], "angles_degrees": {"Cl–C–F": [114], "F–C–F": [111]}, "centre's_charge_e": {"intrinsic": 0.49, "Bader": 1.44}, "centre's_intrinsic_spin_population": 0.76, "dipole_moment_D": 0.38, "highest_filled_level_eV": -7.37, "orbital_gap_eV": 4.96, "zero_point_energy_kJ_per_mol": 27.5, "entropy_at_298_K_J_per_mol_K": 286, "strongest_harmonic_infrared_bands_[cm⁻¹,km/mol]": [[603, 4], [770, 68], [1185, 339], [1249, 262]], "atoms_Å": "C 0.000 0.000 0.000; F -1.181 -0.550 0.181; F 0.537 0.328 1.155; Cl 0.017 1.262 -1.167"}}, {"species": "Cl", "name": "chlorine atom", "formula": "Cl", "smiles": "[Cl]", "spin": "doublet", "⟨S²⟩_in_ωB97M-V": 0.752}], "run_times": ["search over shapes, conformers and spins, with the learned potential OrbMol-v2, 2 runs (4 to 5 atoms): 14 s each on 4 vCPUs (AMD EPYC).", "PBE0-D3(BJ) relaxations and vibrations, in the DFT code, 3 runs (1 to 5 atoms): 5 to 97 s each on 4 vCPUs (AMD EPYC, Intel Xeon).", "single points in four functionals, with PBE0's charges and bond orders, in the DFT code, 3 runs (1 to 5 atoms): 7 to 39 s each on 4 vCPUs (AMD EPYC, Intel Xeon).", "CCSD(T) in a triple-zeta basis, and MP2 in a quadruple-zeta one, in the DFT code (5 atoms): 21 s on 8 vCPUs (AMD EPYC).", "CCSD(T) in a triple-zeta basis, and MP2 in a quadruple-zeta one, in the DFT code, 2 runs (1 to 4 atoms): 4 to 25 s each on 4 vCPUs (AMD EPYC).", "PBE0-D3(BJ) single points of the two unrelaxed fragments, in the DFT code (4 atoms): 7 s on 4 vCPUs (AMD EPYC)."]}